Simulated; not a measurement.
{"formula": "ZrNi", "space_group": "Cmcm", "property": "sound speeds, the Debye temperature, and rough estimates of the thermal conductivity", "method": {"name": "Christoffel's equation for sound, starting from the crystal as relaxed in BLYP", "program": "dft", "run_in": "BLYP", "by_quantity": ["Debye temperature, longitudinal speed of sound, transverse speed of sound: BLYP, from the elastic constants"], "in_general": "The elastic constants, from strained cells in the ground state's own method, give the speeds and the Debye temperature. Cahill's model gives the conductivity of a glass, and Slack's formula a rough one for the crystal, with no scattering calculated and the anharmonicity guessed from Poisson's ratio. In our test on 51 measured crystals, with r²SCAN's elastic constants, Slack's was typically off by a factor of 2.6, either way. The ground state's own program gives the stresses. Our own scripts fit the elastic constants to them, and apply the published formulas."}, "values": {"longitudinal_sound_speed_of_a_polycrystal_in_km/s": 4.95, "shear_sound_speed_of_a_polycrystal_in_km/s": 2.2, "Debye_mean_of_the_sound_speeds_in_km/s": 2.44, "highest_sound_speed_in_any_direction_in_km/s": 5.46, "lowest_sound_speed_in_any_direction_in_km/s": 1.32, "acoustic_impedance_of_a_polycrystal_in_MRayl": 35.3, "Debye_temperature_from_the_elastic_constants_in_K": 281, "least_lattice_thermal_conductivity_at_300_K_by_Cahill's_model_in_W/(m_K)": 0.71, "lattice_thermal_conductivity_at_300_K_by_Slack's_formula_in_W/(m_K)": null}, "structure": {"cell": {"a": 3.373, "b": 10.102, "c": 4.095}, "sites": [["Zr", "4c", 0, 0.1384, 0.25], ["Ni", "4c", 0, 0.4148, 0.25]], "relaxed_in": "BLYP", "starting_structure": "a measured one from the Crystallography Open Database"}, "notes_on_the_results": {"notes": ["Sound, from the elastic constants by the DFT code's BLYP: in a polycrystal 4.95 km/s lengthwise and 2.20 in shear, from a bulk modulus of 129 GPa, a shear modulus of 34.6 GPa and a density of 7.14 g/cm³. Its acoustic impedance is 35.3 MRayl.", "The three waves' speeds in km/s are 4.84, 2.78 and 1.32 along a; 4.94, 3.11 and 1.32 along b; 4.99, 3.11 and 2.78 along c. Over all directions they range from 1.32 to 5.46.", "Debye temperature: 281 K, from a mean speed of 2.44 km/s, which is over the single crystal's directions and weights the slowest waves most.", "Cahill's model gives 0.71 W/(m K) at 300 K for the conductivity that its lattice would have as a glass, which is roughly the least that it could have.", "In BLYP it is a metal, whose electrons carry and scatter heat, so Slack's estimate is left out."]}, "run_times": {"this_calculation": ["BLYP relaxation in a fixed cell for the elastic constants, 6 runs (4 atoms, 8,712 k-points): from 53 s to 69 s (both of those: 4 steps) on 16 vCPUs (AMD EPYC), summing to 6.3 min."]}}